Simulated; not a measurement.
{"what": "Modifying a surface, as before an etch: added H, on bare Ru(0001)", "coverage": "12 H atoms in the cell, which is 15.9 per nm², or 1 for each (1×1) cell of the unreconstructed face", "series": "The coverage changes, through 1, 3, 4, 6, 9, 12 and 18 in the cell.", "method": "Plane-wave PAW DFT in our DFT code, with a smooth cutoff centred on 570 eV, a shifted 4×4 mesh, a dipole correction, and Gaussian smearing of 0.2 eV, extrapolated to zero. Slabs and gases were relaxed in r²SCAN+rVV10. RPBE and rev-vdW-DF2 are single points on the r²SCAN+rVV10 structures and lattice, and of those only rev-vdW-DF2 has dispersion. The cell keeps the untreated lattice, so a modified layer can be strained. Energies have no zero-point, thermal or spin–orbit terms, and none is a barrier. Each slab's energy had a search for lower electronic states, spin-polarised ones included. Each gas is the lowest of a few shapes, in each functional's own lowest spin, which needn't be the measured ground state.", "starting_surface": "Ru₆₀, over 75.6 Å². The slab was cut from the bulk crystal, with 5 atomic layers. The lowest 2 are held at the bulk's places.", "search": "Basin hopping with short anneals, on the learned potentials PET-MAD-XS and PET-MAD-S (1.6), which have no spin, tried 24,071 structures, with the added atoms on the surface, in its bonds and beneath it. The lowest structures with other added elements were also tried here, first on a learned potential. The surface's own atoms could move, but none was added or lost. A structure didn't count if a molecule had come off (but for a hydride that hydrogen bonds hold), if two like added atoms had bonded, if one lay among the held atoms, or if it stood over 6 Å above the starting top. DFT calculated 16 of them and relaxed 2, with PET-MAD-S choosing the optimiser's steps. DFT ranked them without spin, apart from the few that had a search for lower states. The lowest in this cell needn't be the real surface's form, nor one that it can reach.", "known_errors": "This kind's check against measurements passed for structures, and missed for energies and levels. In r²SCAN+rVV10, 25 bond lengths of adatoms on metals, Si and Ge were off by a mean 1.3% (0.03 Å), and the commonest site was right in all 30 layers, though for I on Ni(100) the lowest structure was a rebuilt one, and not the measured overlayer. It overbound H, O, Cl and I on metals by a mean 12% of the bond to the free atom (0.41 eV in 14 cases, against a mark of 8%), and by 28% in the four with a halogen. On those 14, rev-vdW-DF2 erred by 12% and RPBE by 5%. They take the lowest calculated coverage, which can be below the measured one. In r²SCAN+rVV10, eight changes of a work function, ionisation energy or electron affinity were off by a mean 38% (0.51 eV, against a mark of 25%), and 11 of 12 measured signs were right. The largest error was 87% (2.6 eV), for O on diamond, where the search found a rebuilt layer that the real surface needn't have. Against nine measured enthalpies of reactions among main-group gases, the bare electronic energies were off by a mean 2% (0.16 eV) in r²SCAN+rVV10, 8% in RPBE, 5% in rev-vdW-DF2 and 2% in HSE06. Against four of tungsten's fluorides, which also lack spin–orbit coupling, r²SCAN+rVV10 overbound by a mean 7% (0.9 eV). Removal energies haven't been checked against measurements, and aren't etch rates. They can jump by several eV between coverages, with how well the hole heals. Of about 1,600 whose remaining atoms another calculation also reached, a fifth were over 10% lower with the rest in its lowest known form. RPBE's removal energies can be far below the others'. In one test each on Si, TiN and HfO₂, relaxing the slabs in RPBE at its own volume raised them by 1, 5 and 19% (up to 0.65 eV), which closed under a fifth of that difference. A second search, twice as hard and from another seed, ended over 0.05 eV a cell above or below the first in 3 of 78 plain overlayers, and in 33 of 76 rebuilt layers. Those 33 differed by a median 3% of the mean reaction energy (0.04 eV), and four by over 10%. On the same structures and one k-point, VASP differed from our DFT code by a mean 0.7% in both 173 reaction energies (0.01 eV) and 100 removal energies (0.03 eV). We relaxed two coverages of N on this face again in r²SCAN+rVV10, on a slab with two more free layers. That raised their mean energies from N₂ by 7 and 18% (0.10 and 0.03 eV), and moved their changes of the work function by under 10%.", "lowest_structure_in_r²SCAN+rVV10": "The added atoms lie on the surface, and break none of its back bonds.", "reaction_energies_eV (negative is downhill)": [{"reaction": "1/2 H₂(g) → H(surface)", "mean_from_the_starting_surface": {"r²SCAN+rVV10": -0.66, "RPBE": -0.4, "rev-vdW-DF2": -0.55}, "methods_on_its_sign": "they agree", "mean_from_9_to_12_in_the_cell": {"r²SCAN+rVV10": -0.61, "RPBE": -0.33, "rev-vdW-DF2": -0.5}}, {"reaction": "H(g) → H(surface)", "mean_from_the_starting_surface": {"r²SCAN+rVV10": -3.0, "RPBE": -2.69, "rev-vdW-DF2": -2.98}, "methods_on_its_sign": "they agree"}], "taking_off_an_atom": {"about": "The energy to take one atom of the surface into the gas, alone or with ligands from within 5 Å. PET-MAD-S ranked up to 12 unlike atoms that have enough within that reach, mostly with only their own and the nearest others, and DFT relaxed what the easiest of those left behind. That had no further search, so each value is an upper bound on its reaction's energy in this cell. A lone atom was taken from a modified site. Bonds and moves are net changes, since a like atom can drop into the hole. Only these products were tried.", "from_this_surface": [{"leaves_as": "Ru(g)", "its_unpaired_electrons_in_r²SCAN+rVV10": 4, "energy_eV": {"r²SCAN+rVV10": 8.56, "RPBE": 7.54, "rev-vdW-DF2": 8.89}, "methods_on_the_sign": "they agree", "bonds_cut": {"Ru–Ru": 9, "Ru–H": 3}, "atoms_tried": 1, "largest_move_of_the_rest_Å": 0.28}], "from_the_starting_surface": [{"leaves_as": "Ru(g)", "its_unpaired_electrons_in_r²SCAN+rVV10": 4, "energy_eV": {"r²SCAN+rVV10": 8.33, "RPBE": 7.4, "rev-vdW-DF2": 8.71}, "methods_on_the_sign": "they agree", "bonds_cut": {"Ru–Ru": 9}, "atoms_tried": 1, "largest_move_of_the_rest_Å": 0.05}]}, "the_modified_layer": {"about": "All in r²SCAN+rVV10, as means over each group. For the surface's own atoms, two numbers are the values before and after the modification. Bonds are judged by distance. A back bond joins two of the starting surface's atoms, other than H and terminal groups, and counts as broken once it's 25% longer or another atom has gone into it. ICOHP (more negative for a stronger covalent bond, and not a bond energy) and the bond order ICOBI come from our DFT code's own, still provisional projection, and compare only between bonds of the same elements. Bader's charges are left out where their basins are in doubt. Löwdin's depend on the projection, and show only trends.", "added_atoms": [{"atoms": "12 H, bonded to 3 Ru, in an fcc hollow", "height_over_those_Å": 1.04, "Bader_charge_e": -0.26, "Löwdin_charge_e": -0.18, "H–Ru": {"length_Å": 1.873, "ICOHP_eV": -1.6, "ICOBI": 0.23}}], "lowest_and_highest_added_atom_over_the_starting_top_Å": [1.08, 1.08], "mean_distance_to_the_nearest_like_added_atom_Å": {"H": 2.7}, "the_surface's_atoms": [{"atoms": "12 Ru, bonded to 3 H of the added atoms", "rise_Å": 0.04, "Bader_charge_e": [-0.06, 0.22], "change_of_Löwdin_charge_e": 0.16, "back_bonds_an_atom": {"before": 9.0, "kept": 9.0}, "kept_back_bonds": {"to": "Ru", "length_Å": [2.656, 2.67], "ICOHP_eV": [-1.57, -1.39], "ICOBI": [0.358, 0.298]}}], "broken_back_bonds_in_the_cell": 0}, "levels_eV": {"work_function_before_and_after": {"r²SCAN+rVV10": [5.08, 5.09], "RPBE": [4.8, 4.84], "rev-vdW-DF2": [5.23, 5.19]}, "its_change": {"r²SCAN+rVV10": 0.01, "RPBE": 0.04, "rev-vdW-DF2": -0.04}}, "other_structures": {"others_that_r²SCAN+rVV10_relaxed_to_within_0.01_to_0.2_eV_a_cell": 0, "some_with_other_sites_or_bonds (which needn't be the next lowest)": [{"r²SCAN+rVV10_energy_above_this_one_eV_a_cell": 0.91, "added_atoms": "11 H bonded to 3 Ru, in an fcc hollow; 1 H bonded to 6 Ru, with at least one of those over 0.6 Å above it. Broken bonds of the surface's own: 0."}]}, "structure": {"about": "Relaxed in r²SCAN+rVV10, in Cartesian Å, and without its 36 deepest atoms.", "cell": [[9.343, 0.0, 0.0], [-4.671, 8.091, 0.0], [0.0, 0.0, 28.0]], "added": ["H -2.34 6.74 11.52", "H 0.00 8.09 11.52", "H 2.33 1.35 11.52", "H 4.67 2.70 11.52", "H 2.34 6.74 11.52", "H 4.67 8.09 11.52", "H 2.34 4.05 11.52", "H 4.67 5.39 11.52", "H 7.01 4.04 11.52", "H 7.01 1.35 11.52", "H 0.00 2.70 11.52", "H 0.00 5.39 11.52"], "others": ["Ru -1.56 8.09 10.48", "Ru 0.78 1.35 10.48", "Ru 0.78 4.04 10.48", "Ru 5.45 1.35 10.48", "Ru 3.11 8.09 10.48", "Ru 7.79 2.70 10.48", "Ru 5.45 6.74 10.48", "Ru -1.56 5.39 10.48", "Ru 3.11 2.70 10.48", "Ru 3.11 5.39 10.48", "Ru 0.78 6.74 10.48", "Ru 5.45 4.04 10.48", "Ru 3.89 1.35 8.38", "Ru 3.89 4.04 8.38", "Ru -0.78 6.74 8.38", "Ru 6.23 2.70 8.38", "Ru 6.23 5.39 8.38", "Ru 1.56 2.70 8.38", "Ru 1.56 5.39 8.38", "Ru -0.78 4.04 8.38", "Ru -3.11 8.09 8.38", "Ru 1.56 8.09 8.38", "Ru 3.89 6.74 8.38", "Ru 8.56 1.35 8.38"]}, "second_code": {"method": "r²SCAN+rVV10 single points on the same structures, in our DFT code and in VASP (600 eV), in eV. Both use one k-point, so they compare the codes and aren't converged values.", "1/2 H₂(g) → H(surface)": {"our DFT code": -0.68, "VASP": -0.68}}, "run_times": ["r²SCAN+rVV10 relaxation of the starting surface in our DFT code, with other functionals' single points (60 atoms): 1,466 s on 16 vCPUs (AMD EPYC).", "r²SCAN+rVV10 relaxations of a gas in our DFT code, with other functionals' single points, 3 runs (1 to 2 atoms): 29 to 407 s each on 8 vCPUs (AMD EPYC).", "relaxations with the treatment undone, on the learned potential PET-MAD-S (1.6): 22 s on 32 vCPUs (Intel Xeon).", "r²SCAN+rVV10 relaxations of the surfaces that products leave behind, in our DFT code, with other functionals' single points, 2 runs (59 to 71 atoms): 719 to 2,420 s each on 32 vCPUs (AMD EPYC, Intel Xeon).", "basin hopping on the learned potentials PET-MAD-XS and PET-MAD-S (1.6), 2 runs (72 atoms): 1,439 to 2,289 s each on 16 vCPUs (AMD EPYC).", "r²SCAN+rVV10 relaxations of a coverage's candidates in our DFT code, with other functionals' single points (72 atoms): 2,798 s on 32 vCPUs (AMD EPYC).", "relaxations with a learned potential, and not DFT (72 atoms): 1 s on one shared H100.", "single point with r²SCAN+rVV10 in our DFT code, 2 runs (60 to 72 atoms): 226 to 268 s each on 16 vCPUs (AMD EPYC, Intel Xeon)."]}